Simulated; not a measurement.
{"material": "amorphous SiO₂/largely crystalline HfO₂ with an oxide layer of 50% Gd and 50% Nb", "family": "dipole layers between amorphous silica and largely crystalline hafnia", "design": {"dopant": "Nb", "codopant": "Gd", "share": 50}, "added_cations_1e14_per_cm2": {"Gd": 3.63, "Nb": 3.63}, "method": "Learned potentials made this structure. NEP89 quenched the two films, and PET-MAD relaxed them, and then, with every mass set to 25 u, melted the middle of the stack at 5000 K, held it at 3200 K for 4.5 ps, cooled it to 1400 K in 9 ps and then to 100 K, and relaxed it. r²SCAN in VASP at 420 eV (PAW, Γ point, dipole correction) then relaxed it for up to 12 steps, towards 0.12 eV/Å. Atoms tagged 0 stayed where the potentials put them, and those tagged 2 moved as one body. A threshold shift is the vacuum step of a blank, which is the same stack with a layer of HfO₂, less this stack's. The learned potential is poor for open 4f shells, so it melted Y in place of Gd, and only the DFT relaxation tells the two apart. There Gd is trivalent, with its 4f electrons held in the core, so their levels are left out of the gap. Our DFT code has no PAW file of Eu, Gd or Yb with 4f in the core, so VASP calculated these cells. The undoped ones are our DFT code's.", "check_against_measurements": "This method missed its check: for six elements, differences between mean shifts were 0.32 V off, where 0.25 was allowed and predicting no change gives 0.44. That supports a large change's direction, and not its size. The other quantities are unchecked. Measured with Gd alone, in other stacks: about −0.35 V from a cap of unknown dose, though +0.11 V without the gate's silicon overlayer (Caraveo-Frescas et al., Applied Physics Letters, 2012). No measured shift was compared for Nb.", "limits": "There is no silicon channel, gate metal or fixed charge, and the layer was put at the interface by hand. The potentials have no explicit long-range electrostatics. PET-MAD's energies favour large dipoles more than r²SCAN's do, so it probably exaggerates differences between layers. The slab's free faces can set its gap. The melt's height is fixed by an assumed volume for each oxide, which the added thickness mostly repeats.", "note": "This is one small glass. Its step scatters from glass to glass by 0.6 to 1.2 V, depending on the layer, so only the mean of many is a prediction. A state's shares are of its weight inside VASP's PAW spheres, and another division would give other shares.", "zero_of_the_shifts": "The blank only adds HfO₂ to HfO₂, which should shift nothing, yet its vacuum step lies 0.26 ± 0.05 V from that of the stack with no layer, for an unknown cause. So the zero of these shifts is unsure by about that much, and those from the blank were mostly more negative than the measured ones. This layer's mean shift is negative from the blank and positive from the stack with no layer, so the calculation doesn't show which way it moves a threshold.", "threshold_shift_of_all_cells_V": {"mean": -0.213, "standard_error": 0.074, "cells": 127, "mean_from_the_stack_with_no_layer": 0.05}, "r2SCAN": {"vacuum_step_hafnia_less_silica_eV": -1.977, "slab_gap_eV": 2.984, "highest_filled_state_shares": {"O": 0.97, "Si": 0.0, "Hf": 0.0, "Nb": 0.0, "Gd": 0.02}, "lowest_empty_state_shares": {"O": 0.16, "Si": 0.0, "Hf": 0.06, "Nb": 0.76, "Gd": 0.01}, "threshold_shift_V": 0.392, "largest_force_left_eV_per_angstrom": 0.404, "dopants": {"Gd": {"effective_coordination_number": 5.57, "oxygen_bond_angstrom": 2.305, "share_of_its_oxygens_on_Si": 0.26, "share_of_its_oxygens_on_Hf": 0.74}, "Nb": {"effective_coordination_number": 4.91, "oxygen_bond_angstrom": 1.961, "share_of_its_oxygens_on_Si": 0.26, "share_of_its_oxygens_on_Hf": 0.53}}, "Si_O_Si_bridges": 43, "oxygens_on_one_Si": 10, "O_O_bonds": 0}, "structure_from_the_learned_potentials": {"cell_angstrom": [10.5, 10.5, 29.0], "elements": "O O Si O O O O Si O O O Si O O O Si O Si Si O O O O O O O Si O Si Si O O O Si O O Si O Si O Si O O O O Si O O Si O Si O O O O Si O O Si O O Si Si O O Si Si O Si Si O O O Hf O Hf O Hf Hf Hf Hf Hf O O O O O Hf O O O O O O O Hf O Hf O Hf O Hf O O Hf O Hf O Hf O O O Hf O O O O Hf O O O O O Hf O Hf Hf O O O Hf O Hf O O O O Hf O Hf O O O O O O Nb Nb O O Gd O Nb Nb O O O Gd O O O Gd Gd O O O O O", "tags": "011101100111100111110100110110010101000001100110000011000111101100001101111222121222221211121211222122211122121111222122121211211211111122222121111111111111111111111111", "positions_angstrom": [[8.967, 6.445, 8.043], [6.546, 6.606, 16.308], [0.676, 2.074, 10.712], [4.854, 7.011, 9.377], [9.405, 0.626, 7.929], [9.784, 1.857, 14.634], [9.254, 5.138, 10.192], [9.169, 3.607, 6.174], [5.308, 5.463, 5.216], [5.875, 0.712, 14.411], [7.509, 9.383, 12.248], [6.784, 8.255, 11.352], [3.665, 7.372, 11.615], [7.286, 8.563, 7.807], [1.901, 3.538, 7.456], [0.42, 1.102, 13.705], [9.032, 0.058, 10.599], [2.031, 4.297, 8.872], [9.892, 10.378, 9.278], [3.12, 9.235, 9.578], [4.008, 9.13, 7.296], [3.595, 4.741, 9.036], [6.119, 5.39, 7.648], [0.86, 5.498, 8.717], [5.484, 8.99, 10.702], [8.069, 1.413, 12.681], [3.455, 10.267, 8.292], [7.53, 4.06, 11.772], [4.158, 8.182, 10.276], [6.698, 5.622, 6.096], [3.082, 10.198, 5.134], [0.73, 0.73, 9.777], [2.336, 0.606, 7.468], [7.781, 0.33, 11.547], [7.866, 4.524, 5.749], [0.986, 1.736, 12.299], [9.377, 0.523, 6.302], [7.292, 7.122, 5.741], [1.704, 3.716, 5.854], [3.676, 7.601, 5.0], [1.979, 0.696, 5.873], [6.908, 3.533, 15.788], [6.246, 7.131, 12.371], [3.804, 6.419, 7.18], [4.608, 0.813, 8.814], [5.926, 3.746, 11.741], [6.614, 0.728, 10.534], [8.884, 2.026, 5.85], [8.414, 7.812, 8.718], [9.402, 3.874, 7.759], [4.685, 5.792, 8.371], [0.396, 0.261, 5.725], [1.654, 3.234, 10.077], [4.138, 1.044, 11.661], [2.661, 4.949, 5.291], [9.754, 5.168, 8.664], [0.123, 4.007, 5.492], [9.683, 2.717, 10.779], [10.295, 5.382, 14.022], [4.998, 5.048, 11.584], [7.751, 7.642, 10.192], [7.172, 8.71, 6.173], [9.09, 4.092, 11.395], [5.454, 2.898, 10.445], [8.358, 9.813, 5.804], [4.127, 9.036, 5.679], [3.829, 6.07, 5.597], [2.122, 2.226, 5.297], [4.763, 6.421, 12.416], [5.1, 1.288, 10.375], [5.762, 9.239, 5.507], [9.765, 8.786, 8.892], [6.898, 6.661, 19.585], [7.022, 2.7, 17.662], [5.699, 3.097, 13.26], [3.819, 9.411, 22.465], [0.318, 5.53, 23.945], [2.066, 1.574, 23.568], [3.532, 2.418, 17.426], [7.315, 4.167, 22.475], [5.538, 5.134, 19.794], [2.068, 6.827, 23.573], [9.058, 5.577, 21.993], [7.32, 7.975, 24.0], [9.055, 0.326, 21.982], [0.317, 7.973, 23.995], [3.766, 9.522, 20.27], [0.317, 4.164, 22.47], [1.743, 1.43, 17.485], [5.422, 1.371, 17.732], [7.369, 9.865, 20.426], [5.57, 8.297, 22.184], [3.263, 6.272, 16.381], [2.066, 5.576, 21.989], [0.334, 1.713, 20.139], [0.077, 8.589, 18.352], [7.315, 2.722, 23.997], [7.317, 9.413, 22.465], [9.064, 3.051, 22.181], [8.953, 5.499, 19.778], [9.066, 8.297, 22.181], [0.316, 9.412, 22.466], [7.312, 0.28, 23.939], [0.292, 4.74, 20.254], [7.548, 8.408, 19.108], [6.946, 1.78, 19.713], [9.063, 1.576, 23.567], [5.565, 3.05, 22.183], [1.834, 0.524, 19.85], [5.568, 5.579, 21.991], [3.802, 0.783, 15.985], [8.93, 2.542, 18.33], [2.186, 5.376, 19.829], [5.714, 9.266, 18.525], [3.819, 0.277, 23.938], [2.069, 3.047, 22.178], [0.317, 2.72, 23.99], [8.914, 1.146, 19.981], [5.564, 0.327, 21.979], [3.818, 7.972, 23.995], [7.382, 4.312, 20.345], [2.067, 8.297, 22.181], [9.413, 7.46, 19.611], [5.569, 6.826, 23.578], [7.689, 1.12, 16.331], [7.36, 2.022, 14.419], [5.565, 1.573, 23.568], [5.432, 4.039, 18.093], [0.299, 7.156, 16.562], [0.309, 0.279, 23.938], [5.411, 0.494, 19.779], [9.324, 10.319, 18.574], [3.642, 8.305, 18.642], [0.241, 9.769, 16.358], [3.9, 8.919, 16.737], [8.799, 5.431, 17.765], [7.314, 5.53, 23.955], [9.066, 6.827, 23.577], [3.814, 2.719, 23.997], [3.817, 4.164, 22.472], [2.064, 0.324, 21.985], [1.708, 7.012, 18.682], [3.817, 5.529, 23.947], [3.773, 4.24, 20.397], [10.41, 10.035, 13.488], [1.784, 0.982, 14.607], [8.339, 6.604, 16.297], [0.038, 8.525, 14.606], [0.303, 6.892, 13.644], [2.032, 8.805, 14.892], [3.971, 1.675, 13.75], [3.642, 1.52, 19.51], [2.322, 10.072, 16.19], [1.635, 5.713, 16.686], [0.922, 4.835, 15.118], [2.122, 4.342, 18.015], [0.592, 9.429, 20.285], [5.764, 10.193, 16.309], [4.385, 6.058, 13.902], [4.097, 6.546, 19.419], [8.498, 8.268, 17.394], [5.121, 5.016, 15.547], [9.987, 1.335, 16.826], [10.006, 4.514, 12.692], [8.91, 5.457, 14.863], [8.787, 8.126, 14.974], [1.993, 9.549, 18.204], [3.757, 3.321, 15.705]]}, "structure_after_r2SCAN": {"cell_angstrom": [10.5, 10.5, 29.0], "elements": "O O Si O O O O Si O O O Si O O O Si O Si Si O O O O O O O Si O Si Si O O O Si O O Si O Si O Si O O O O Si O O Si O Si O O O O Si O O Si O O Si Si O O Si Si O Si Si O O O Hf O Hf O Hf Hf Hf Hf Hf O O O O O Hf O O O O O O O Hf O Hf O Hf O Hf O O Hf O Hf O Hf O O O Hf O O O O Hf O O O O O Hf O Hf Hf O O O Hf O Hf O O O O Hf O Hf O O O O O O Nb Nb O O Gd O Nb Nb O O O Gd O O O Gd Gd O O O O O", "tags": "011101100111100111110100110110010101000001100110000011000111101100001101111222121222221211121211222122211122121111222122121211211211111122222121111111111111111111111111", "positions_angstrom": [[8.967, 6.445, 8.043], [6.541, 6.355, 16.124], [0.674, 2.034, 10.586], [4.866, 7.035, 9.348], [9.405, 0.626, 7.929], [9.695, 1.749, 14.448], [9.21, 5.113, 10.165], [9.169, 3.607, 6.174], [5.308, 5.463, 5.216], [5.857, 0.688, 14.203], [7.478, 9.411, 12.201], [6.742, 8.262, 11.337], [3.607, 7.349, 11.54], [7.286, 8.563, 7.807], [1.901, 3.538, 7.456], [0.332, 1.001, 13.52], [9.101, -0.012, 10.586], [2.033, 4.303, 8.861], [9.926, 10.338, 9.236], [3.087, 9.242, 9.561], [4.008, 9.13, 7.296], [3.592, 4.752, 9.049], [6.119, 5.39, 7.648], [0.86, 5.498, 8.717], [5.441, 9.002, 10.696], [8.023, 1.468, 12.504], [3.455, 10.267, 8.292], [7.563, 4.018, 11.774], [4.13, 8.187, 10.232], [6.698, 5.622, 6.096], [3.082, 10.198, 5.134], [0.784, 0.665, 9.704], [2.336, 0.606, 7.468], [7.796, 0.315, 11.431], [7.866, 4.524, 5.749], [0.951, 1.699, 12.18], [9.377, 0.523, 6.302], [7.292, 7.122, 5.741], [1.704, 3.716, 5.854], [3.676, 7.601, 5.0], [1.979, 0.696, 5.873], [6.946, 3.342, 15.717], [6.156, 7.197, 12.407], [3.804, 6.419, 7.18], [4.608, 0.813, 8.814], [5.952, 3.762, 11.703], [6.67, 0.682, 10.361], [8.884, 2.026, 5.85], [8.414, 7.812, 8.718], [9.402, 3.874, 7.759], [4.685, 5.792, 8.371], [0.396, 0.261, 5.725], [1.669, 3.215, 10.046], [4.177, 1.011, 11.559], [2.661, 4.949, 5.291], [9.754, 5.168, 8.664], [0.123, 4.007, 5.492], [9.654, 2.628, 10.547], [10.388, 5.214, 13.731], [5.086, 5.094, 11.47], [7.73, 7.648, 10.193], [7.172, 8.71, 6.173], [9.087, 3.963, 11.267], [5.522, 2.877, 10.426], [8.358, 9.813, 5.804], [4.127, 9.036, 5.679], [3.829, 6.07, 5.597], [2.122, 2.226, 5.297], [4.704, 6.414, 12.344], [5.16, 1.274, 10.307], [5.762, 9.239, 5.507], [9.782, 8.754, 8.858], [6.81, 6.207, 19.21], [6.978, 2.338, 17.513], [5.645, 3.186, 13.243], [3.723, 8.993, 22.107], [0.222, 5.112, 23.587], [1.97, 1.157, 23.21], [3.584, 2.092, 17.213], [7.219, 3.749, 22.117], [5.412, 4.759, 19.5], [1.972, 6.409, 23.215], [8.962, 5.16, 21.635], [7.224, 7.557, 23.641], [8.959, -0.091, 21.624], [0.221, 7.555, 23.637], [3.672, 9.093, 19.899], [0.221, 3.746, 22.112], [1.769, 1.093, 17.347], [5.398, 0.976, 17.476], [7.268, 9.366, 20.076], [5.474, 7.879, 21.826], [3.362, 6.096, 16.381], [1.97, 5.158, 21.631], [0.326, 1.346, 19.872], [-0.044, 8.264, 18.061], [7.219, 2.304, 23.639], [7.221, 8.995, 22.107], [8.968, 2.633, 21.823], [8.87, 5.116, 19.432], [8.97, 7.879, 21.823], [0.22, 8.994, 22.108], [7.216, -0.138, 23.581], [0.194, 4.361, 19.937], [7.404, 7.954, 18.735], [6.913, 1.311, 19.442], [8.967, 1.158, 23.209], [5.469, 2.632, 21.825], [1.803, 0.139, 19.495], [5.472, 5.161, 21.633], [3.775, 0.558, 15.711], [8.887, 2.302, 18.175], [2.079, 5.022, 19.515], [5.614, 8.83, 18.175], [3.723, -0.141, 23.58], [1.973, 2.63, 21.82], [0.221, 2.302, 23.632], [8.921, 0.8, 19.697], [5.468, -0.09, 21.621], [3.722, 7.554, 23.637], [7.273, 3.907, 19.977], [1.971, 7.88, 21.823], [9.295, 7.084, 19.291], [5.473, 6.408, 23.22], [7.684, 0.903, 16.129], [7.378, 1.928, 14.305], [5.469, 1.155, 23.21], [5.272, 3.585, 17.849], [0.27, 6.926, 16.231], [0.213, -0.138, 23.58], [5.359, 0.035, 19.451], [9.375, 10.079, 18.248], [3.558, 7.889, 18.224], [0.168, 9.538, 16.031], [3.854, 8.678, 16.381], [8.884, 5.143, 17.431], [7.218, 5.112, 23.597], [8.97, 6.41, 23.219], [3.718, 2.302, 23.639], [3.721, 3.746, 22.114], [1.968, -0.093, 21.627], [1.59, 6.649, 18.382], [3.721, 5.112, 23.589], [3.648, 3.855, 20.061], [10.309, 9.959, 13.209], [1.65, 0.85, 14.489], [8.366, 6.33, 15.976], [-0.046, 8.385, 14.274], [0.278, 6.736, 13.302], [1.988, 8.596, 14.51], [3.889, 1.631, 13.615], [3.627, 1.113, 19.261], [2.263, 9.811, 15.89], [1.66, 5.499, 16.43], [1.063, 4.688, 14.766], [1.985, 4.038, 17.713], [0.508, 9.06, 19.958], [5.766, 9.88, 15.936], [4.206, 5.976, 13.781], [3.992, 6.177, 19.143], [8.509, 8.014, 17.107], [5.132, 4.76, 15.265], [10.04, 1.173, 16.626], [10.154, 4.266, 12.462], [8.975, 5.189, 14.541], [8.7, 7.888, 14.647], [1.912, 9.14, 17.858], [3.678, 3.117, 15.542]]}, "run_times": ["melt and quench of 2 cells with the learned potential PET-MAD, 64 runs (168 atoms): 2,176 to 6,065 s each on 4 vCPUs (AMD EPYC, Intel Xeon).", "r²SCAN relaxation in VASP, 128 runs (168 atoms): 936 to 8,833 s each on 16 vCPUs (AMD EPYC, Intel Xeon).", "HSE06 single point in VASP, 4 runs (168 atoms): 1,689 to 2,091 s each on 16 vCPUs (AMD EPYC)."]}